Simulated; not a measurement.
{"formula": "C8H14N4S", "space_group": "P-1", "property": "effective masses", "method": {"name": "r²SCAN+rVV10 without spin–orbit coupling or phonons, as the bare bands' conductivity masses, averaged over each edge's carriers at 300 K", "program": "The DFT code and BoltzTraP2 26.3.1"}, "notes": ["A carrier's mass is the harmonic mean over directions.", "The distance to the next band is the least at one k-point, among the states within 0.1 eV of the edge.", "A density-of-states mass gives the effective density of states at 300 K, and can lie under the conductivity mass where a band isn't parabolic.", "Values are capped at 50 mₑ. A heavier mass is only rough, and the interpolation's noise can make it far too light.", "Coordinates of k are in the reciprocal axes of the conventional cell.", "The remaining notes are on the crystal's structure and ground state.", "In a crystal of molecules, the gap in r²SCAN+rVV10 was typically 35 to 45% narrower than by G₀W₀ in our tests."], "structure": {"cell": {"a": 7.826, "b": 8.036, "c": 9.101, "alpha": 110.23, "beta": 102.81, "gamma": 106.92}, "sites": [["C", "2i", 0.0587, 0.261, 0.0534], ["C", "2i", 0.1048, 0.6941, 0.4568], ["C", "2i", 0.1157, 0.7908, 0.3443], ["C", "2i", 0.1958, 1.0063, 0.4219], ["C", "2i", 0.2637, 0.3576, 0.0839], ["C", "2i", 0.2579, 0.8544, 0.0729], ["C", "2i", 0.3956, 0.408, 0.2576], ["C", "2i", 0.3954, 0.5084, 0.7234], ["H", "2i", 0.0272, 0.7426, 0.5372], ["H", "2i", 0.0387, 0.5374, 0.3848], ["H", "2i", 0.1392, 0.0608, 0.3362], ["H", "2i", 0.1669, 0.0614, 0.5371], ["H", "2i", 0.2504, 0.7385, 0.5412], ["H", "2i", 0.3012, 0.2651, 0.987], ["H", "2i", 0.285, 0.4891, 0.0658], ["H", "2i", 0.3036, 0.943, 0.8878], ["H", "2i", 0.3514, 0.0624, 0.4569], ["H", "2i", 0.3012, 0.4609, 0.5956], ["H", "2i", 0.3649, 0.279, 0.2801], ["H", "2i", 0.3658, 0.5124, 0.3519], ["H", "2i", 0.3602, 0.6156, 0.8091], ["H", "2i", 0.3643, 0.3841, 0.7523], ["N", "2i", 0.0147, 0.8102, 0.8546], ["N", "2i", 0.0544, 0.6767, 0.1866], ["N", "2i", 0.0843, 0.768, 0.0834], ["N", "2i", 0.2081, 0.8798, 0.9339], ["S", "2i", 0.4765, 0.9054, 0.2002]], "relaxed_in": "r²SCAN+rVV10", "starting_structure": "a measured one from the Crystallography Open Database"}, "values": {"electron_mass_mₑ": 15, "electron_masses_by_direction_mₑ": {"at 13° from [011]": 7.1, "at 17° from [1−11]": 24, "at 6° from [110]": 42}, "electron_density_of_states_mass_mₑ": 13, "effective_density_of_conduction_states_at_300_K_per_cm3": 1.2e+21, "conduction_bottom_at": "near k = (0.39, 0.2, −0.31)", "distance_to_the_next_conduction_band_eV": 0.0, "hole_mass_mₑ": 6.6, "hole_masses_by_direction_mₑ": {"at 15° from a": 2.7, "at 2° from b": 14, "normal to the ab plane": "over 50"}, "hole_density_of_states_mass_mₑ": 9.3, "effective_density_of_valence_states_at_300_K_per_cm3": 7.2e+20, "valence_top_at": "zone-boundary point k = (0.5, 0, −0.5)", "distance_to_the_next_valence_band_eV": 0.0}, "ground_state": {"method": "r²SCAN+rVV10", "program": "dft", "energy_above_hull_meV_per_atom": 195, "magnetic_order": "none"}, "notes_on_the_results": {"notes": ["Holes, whose edge lies at the zone-boundary point k = (0.5, 0, −0.5): 2.68 mₑ at 15° from a, 13.5 at 2° from b and 160 normal to the ab plane, with a harmonic mean of 6.63. Their density-of-states mass, with all bands and valleys, is 9.33 mₑ. At the edge's own wavevector, the next band lies 0.14 eV lower. Among the states within 0.1 eV of the edge, that vertical distance falls to zero.", "The remaining notes are on the crystal's structure and ground state.", "Its volume ends 10% smaller than in the measured structure from which it began. The calculation leaves out thermal and zero-point expansion."], "on_the_method": {"known_error": "We have no test on crystals of molecules or on bands as narrow as its electrons' and holes', whose masses depend strongly on the functional, and whose real carriers often hop as small polarons."}}, "run_times": {"this_property": ["r²SCAN+rVV10 single point with band energies, 6 runs (54 atoms, 3×3×3 k-mesh): from 10 s (bands at 1 k-point) to 49 s (bands at 320 k-points) on 16 vCPUs, summing to 2.5 min.", "BoltzTraP2, band interpolation and Boltzmann transport (54 atoms, 6 bands, 426 irreducible k-points): 8 s on 4 vCPUs (AMD EPYC).", "Together these used 40 vCPU-minutes."]}}